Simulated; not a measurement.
{"formula": "Cd0.257Mg0.743Se", "space_group": "F-43m", "property": "random alloy", "of": {"alloy": "Cd1-xMgxSe", "x": 0.743}, "method": {"name": "r²SCAN+rVV10 on a special quasirandom cell of 70 atoms, at 0 K and without the entropy of mixing; the gap is HSE06's without spin–orbit coupling, self-consistent on one k-point, plus what a dense mesh adds in the end members, and with degenerate band edges averaged", "program": "The DFT code, and icet 4.0 for the arrangement", "known_error": "In our tests on 14 alloys of tetrahedral semiconductors, the gap (with spin–orbit coupling, where that was calculated) was on average 0.2 eV narrower than the measured one (mostly at low temperature); outside the nitrides the bowing was on average 0.1 eV off, and usually too small; and six alloys' interaction parameters lay on average 0.03 eV from those fitted to phase diagrams, usually above."}, "notes": ["The gap with spin–orbit coupling is HSE06's, less the 0.12 eV that the coupling takes from the end members' gaps in r²SCAN+rVV10, in proportion.", "The distances are means over each shared site's 4 nearest atoms.", "The formation energy is relative to hcp Cd, hcp Mg and trigonal Se.", "Our list of phases has no other structure of this formula, so none was compared."], "values": {"band_gap_eV": 2.98, "band_gap_with_spin_orbit_eV": 2.86, "gap_type": "direct", "valence_top_at": "Γ", "conduction_bottom_at": "Γ", "bowing_at_this_x_eV": 0.69, "end_members_gaps_in_this_structure_eV": {"CdSe": 1.52, "MgSe": 3.67}, "mixing_energy_meV_per_atom": 1.2, "interaction_parameter_eV_per_shared_site": 0.012, "formation_energy_eV_per_atom": -1.262, "density_g_per_cm3": 3.93, "volume_Å3_per_atom": 26.61, "volume_above_vegards_law_percent": -0.1, "mean_nearest_neighbour_distances_Å": {"Cd–Se": 2.64, "Mg–Se": 2.57}}, "structure": {"cell": {"a": 5.971}, "sites": [[{"Cd": 0.257, "Mg": 0.743}, "4a", 0, 0, 0], ["Se", "4c", 0.25, 0.25, 0.25]], "relaxed_in": "r²SCAN+rVV10", "starting_structure": "one between the relaxed CdSe and MgSe, both begun in the structure of CdSe, which is a calculated one from the Materials Project"}, "ground_state": {"method": "r²SCAN+rVV10", "program": "dft", "energy_above_hull_meV_per_atom": 19}, "notes_on_the_results": {"notes": ["Among measured and predicted phases the hull is of MgSe (Fm-3m) and CdSe (P6_3mc), and lies 18 meV per atom below the end members in this structure, from which the mixing energy is taken.", "The structure is the supercell's average, in CdSe's symmetry, and the atoms lie up to 0.12 Å from its sites. A learned potential took the relaxation's first steps, and DFT finished it."]}, "run_times": {"this_property": ["r²SCAN+rVV10 single point, 6 runs (2 atoms): from 3 s (9×9×9 k-mesh) to 6 s (280 k-points) on 4 vCPUs, summing to 28 s.", "r²SCAN+rVV10 relaxation, 2 runs (2 atoms, 4 steps): 5 s (7×7×7 k-mesh) and 5 s (6×6×6 k-mesh) on 4 vCPUs.", "r²SCAN+rVV10 relaxation (70 atoms, 2×2×2 k-mesh, 4 steps): 1.9 min on 16 vCPUs (AMD EPYC).", "r²SCAN+rVV10 single point with band energies, 6 runs (2 atoms): from 4 s (6×6×6 k-mesh, bands at 45 k-points) to 5 s (35 k-points, bands at 3 k-points) on 4 vCPUs, summing to 26 s.", "r²SCAN+rVV10 single point with band energies (70 atoms, 1 k-point, bands at 1 k-point): 20 s on 16 vCPUs (AMD EPYC).", "The learned potential PET-MAD, first guess at the structure, which DFT may not use (2 atoms): 12 s on 4 vCPUs (AMD EPYC).", "The learned potential PET-MAD, relaxations of the shaken end members, with the choice of their supercell (70 atoms): 40 s on 4 vCPUs (AMD EPYC).", "HSE06 single point with band energies, 4 runs (2 atoms, bands at 3 k-points): from 5 s (35 k-points) to 7 s (5×5×5 k-mesh) on 16 vCPUs (AMD EPYC), summing to 25 s.", "icet and the learned potential PET-MAD, search for a special quasirandom structure, and its relaxation to start DFT from (70 atoms): 32 s on 4 vCPUs (AMD EPYC).", "r²SCAN+rVV10+SOC single point with band energies, 2 runs (2 atoms, 35 k-points, bands at 3 k-points): 5 to 6 s each on 4 vCPUs (AMD EPYC).", "HSE06 single point with unfolded bands (70 atoms, 1 k-point, bands at 1 k-point): 13 min on 16 vCPUs (AMD EPYC).", "Together these used 4.5 vCPU-hours.", "Its runs, timed or not, include those on its pure end members."]}}